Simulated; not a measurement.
{"formula": "Mn3Zn", "space_group": "P4/mmm", "property": "magnetocrystalline anisotropy and orbital moments", "method": {"name": "r²SCAN with spin–orbit coupling, in the projected form, by second variation, summed by tetrahedra", "program": "dft", "known_error": "On 20 ferromagnetic metals in our tests, given their measured structures and orders, it had the measured easy direction for 16 and the anisotropy constant within a factor of two for 10, but another order can reverse its sign. r²SCAN has no unique form for spins that can tilt. On 60 random magnets with small cells, in the DFT code but with smearing, older PAW data and coarser k-meshes, the spin–orbit part in its multicollinear form, which we trust less, differed from the projected form's by a median of 21%, and had the other sign for 6. In the projected form, second variation came within 10% of self-consistent runs for 56 of the 58 of those that had both."}, "notes": ["These values belong to the calculated collinear order, which may well not be the real one, and another order would have others.", "The anisotropy is for 0 K, and includes the dipolar energy. We haven't tested the orbital moments against measurements.", "The remaining notes are on the crystal's structure and ground state.", "r²SCAN can give a metal moments that are too large, or that the real one lacks, and can choose the wrong order.", "r²SCAN's large moments on Mn made several metals' volumes over 5% too large in our tests."], "caution": "The crystal's structure or ground state is in some doubt; see the notes after the results.", "values": {"anisotropy_constant_MJ_per_m3": -0.048, "anisotropy_energy_meV_per_magnetic_atom": -0.0058, "easy_plane_at_right_angles_to": "c", "direction_is_clear_of_the_k_point_error": true, "field_that_turns_it_out_of_the_plane_T": 0.16, "spin_magnetisation_T": 0.75, "orbital_moments_μB": {"spins along c": {"Mn1": 0.007, "Mn2": 0.007, "Zn": -0.003}, "spins along a": {"Mn1": 0.007, "Mn2": 0.007, "Zn": -0.002}}}, "structure": {"cell": {"a": 3.094, "c": 6.058}, "sites": [["Mn", "1a", 0, 0, 0], ["Mn", "2h", 0.5, 0.5, 0.2509], ["Zn", "1b", 0, 0, 0.5]], "relaxed_in": "r²SCAN", "starting_structure": "a calculated one from the Alexandria database"}, "ground_state": {"method": "r²SCAN", "program": "dft", "energy_above_hull_meV_per_atom": null, "magnetic_order": "ferrimagnetic"}, "notes_on_the_results": {"notes": ["In the calculated order, spins are opposed in all of the Mn1–Mn2 pairs at 2.66 Å and in none of the Mn2–Mn2 pairs at 3.02 Å. An element's sites are numbered as they come in the structure. The real crystal's pattern can be another.", "Spin–orbit coupling is added to the collinear state by second variation. In r²SCAN the spin moments within atomic spheres are Mn1 −3.80, Mn2 3.79, Zn −0.08 μB.", "The spins lie in the plane at right angles to c. Along c they cost 0.0058 meV per magnetic atom more, so K = −0.048 MJ/m³, to within about 0.017 from the k-points and how they are summed.", "In meV per magnetic atom, the energy along a less that along c is made of +0.0168 from spin–orbit coupling in second variation with smearing, +0.0006 from removing the smearing and −0.0232 from the dipolar fields between the atoms (without a sample's shape). Half the change in each element's spin–orbit energy is Mn +0.0151, Zn +0.0017. That splits what two elements cause together equally between them, and would add up to the first part if second order were exact.", "Orbital moments are means over a site's atoms, projected on orthogonalised (Löwdin) atomic orbitals, in second variation, and positive where parallel to the atom's spin.", "As a magnet it has no easy axis, and so no magnetic hardness.", "The dipolar part is summed over the spin density of the run without spin–orbit coupling. It leaves out each atom's field on itself, taking an atom to be all the points that lie nearest to it. With touching spheres as the atoms, it would be −0.0227 meV per magnetic atom, in place of −0.0232.", "In its projected form, r²SCAN sees the spin density only along the direction that is being tested, so a tilt of the spins away from that direction has no exchange field.", "The finest k-mesh has 6,912 points. The directions' energies are summed on it by tetrahedra, which have no smearing but converge more slowly with the k-mesh. The density, the spin and orbital moments and the elements' shares have a Gaussian smearing of 0.1 eV. The PAW data and the cutoff, of 528 eV, are the defaults of the DFT code.", "The remaining notes are on the crystal's structure and ground state.", "The crystal's relaxation moved far from the starting structure.", "The energy above the hull isn't given."]}, "run_times": {"this_property": ["r²SCAN single point (4 atoms, 864 k-points, spin-polarised): 12 s on 4 vCPUs (Intel Xeon).", "NumPy and SciPy, dipolar sum over the spin density: 2 s on 4 vCPUs (Intel Xeon).", "r²SCAN single point with force-theorem magnetic anisotropy, continued from the converged state (4 atoms, 864 k-points, 6,912-point k-mesh for the non-self-consistent bands, spin-polarised): 83 s on 4 vCPUs (Intel Xeon).", "Together these used 6.5 vCPU-minutes."]}}